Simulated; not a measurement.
{"formula": "Sr4N2BrCl", "space_group": "R-3m", "property": "spin–orbit splittings at the band edges", "method": {"name": "r²SCAN with spin–orbit coupling", "program": "dft", "known_error": "In our tests on 11 semiconductors with no atom heavier than tellurium, r²SCAN's split-off energies were typically 5% under the measured ones (in Carrier and Wei, arXiv:cond-mat/0403409), while its gaps are usually too narrow, and its spin splittings have had only one test against measurement (Sakano et al., arXiv:1205.3005)."}, "notes": ["The bands, and so the gap, were made self-consistent with spin–orbit coupling, with no atom moved.", "The crystal has an inversion, which with time reversal keeps every level twofold, so no band's spins are split.", "Coordinates of k are in the reciprocal axes of the conventional cell.", "The remaining notes are on the crystal's structure and ground state.", "The gap in r²SCAN is typically 20 to 30% too narrow, by our tests."], "caution": "The crystal's structure or ground state is in some doubt; see the notes after the results.", "values": {"r²SCAN_gap_without_the_coupling_eV": 2.25, "r²SCAN_gap_with_the_coupling_eV": 2.23, "valence_top_at": "zone-boundary point k = (0, 0.5, 1)", "conduction_bottom_at": "zone-boundary point k = (0, 0.5, 1)", "valence_spin_splitting_meV": 0, "valence_spin_splitting_coefficient_α_eV_Å": 0, "conduction_spin_splitting_meV": 0, "conduction_spin_splitting_coefficient_α_eV_Å": 0}, "structure": {"cell": {"a": 3.911, "c": 43.086}, "sites": [["Sr", "6c", 0, 0, 0.1163], ["Sr", "6c", 0, 0, 0.3876], ["N", "6c", 0, 0, 0.248], ["Br", "3a", 0, 0, 0], ["Cl", "3b", 0, 0, 0.5]], "relaxed_in": "r²SCAN", "starting_structure": "a calculated one from the Materials Project"}, "ground_state": {"method": "r²SCAN", "program": "dft", "energy_above_hull_meV_per_atom": 0, "magnetic_order": "none"}, "notes_on_the_results": {"notes": ["Without the coupling, neither edge is a threefold level that lies clear of the other bands, so no split-off energy is given.", "The remaining notes are on the crystal's structure and ground state.", "Learned potentials relaxed some other structures of this formula and put them higher, and DFT didn't calculate them, so one may still be lower."]}, "run_times": {"this_property": ["r²SCAN+SOC single point with band energies (8 atoms, 64 k-points, with a search for the band edges over many further k-points): 7 s on 16 vCPUs (AMD EPYC)."]}}